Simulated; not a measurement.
{"formula": "TiH2", "space_group": "Fm-3m", "property": "relaxed structure and ground state", "method": {"name": "OFR2", "program": "VASP 6.6.1", "in_general": "The crystal is relaxed with density functional theory in VASP, a plane-wave PAW code, using OFR2, a meta-GGA functional that takes the density's Laplacian in place of the orbitals' kinetic energy, with spin. DFT starts from a learned potential's guess (PET-MAD or PET-OMat) where that lies near the starting structure, and from the starting structure too where the guess goes far. A few collinear magnetic orders are tried wherever a moment survives, and the relaxation keeps the starting symmetry unless such an order lowers it. All this is at 0 K, for perfectly ordered crystals, without zero-point energy, spin–orbit coupling, a Hubbard U or long-range dispersion forces. VASP gives the energies, forces and stresses, and our own optimiser moves the atoms and the cell, with the stress corrected for the finite cutoff. In our tests 14 of 17 magnets with up to four atoms gave a result, for 4 to 38 core-hours each, and most larger ones hadn't after three hours on 16 CPUs. Its stress missed its energy's slope by enough to move the volumes of elemental H, Mn and Fe by 4 to 5%, and its forces on Zr were noisy by up to 0.08 eV/Å. Two elements that it doesn't take here converged in it to energies that seem too low by over 0.1 eV per atom, and a compound could do the same.", "caveats": ["In our tests this functional took one or more elements, which it isn't run on, to energies that seem too low by over 0.1 eV per atom. A compound could do the same."]}, "structure": {"cell": {"a": 4.382}, "sites": [["Ti", "4a", 0, 0, 0], ["H", "8c", 0.25, 0.25, 0.25]], "relaxed_in": "OFR2", "starting_structure": "a calculated one from the Materials Project", "before_relaxation": {"space_group": "Fm-3m", "cell": {"a": 4.409}, "sites": [["Ti", "4a", 0, 0, 0], ["H", "8c", 0.25, 0.25, 0.25]]}}, "values": {"volume_Å3_per_atom": 7.01, "density_g_per_cm3": 3.94, "formation_energy_eV_per_atom": -0.548, "band_gap_eV": 0.0, "magnetic_order": "none"}, "measured": ["Measured at an unlisted temperature, in space group I4/mmm: a = 3.193 Å and c = 4.267 Å (Yakel, Acta Crystallographica 11, 46, 1958; COD 2310984). That crystal had deuterium in place of hydrogen. The relaxed volume is 3.3% smaller. The relaxed crystal is more symmetric than the measured one: its cell's shape differs by strains of up to 3.8%."], "notes_on_the_results": {"notes": ["Relaxed TiH₂: space group Fm-3m, 3 atoms in the primitive cell, 7.01 Å³ per atom, 3.94 g/cm³", "Neighbours: Ti has 8 H at 1.90 Å and 12 Ti at 3.10 Å [TiH₈ cube]. H has 4 Ti at 1.90 Å.", "Formation energy: −0.548 eV per atom, from hcp Ti (space group P6_3/mmc) and H₂ molecules.", "Magnetism: no moments. Weak ones appear on a coarse mesh of k-points, but not on the finest.", "Band gap (OFR2): none, so it is a metal. The density of states at the Fermi level, averaged over about 0.1 eV, is 0.67 per eV per atom."]}, "run_times": {"this_calculation": ["The learned potential PET-MAD, first guess at the structure, which DFT may not use (3 atoms): 11 s on 4 vCPUs (AMD EPYC).", "VASP, OFR2 single point, 5 runs (light settings): from 20 s (3 atoms, 10×10×10 k-mesh) to 92 s (6 atoms, 500 k-points, spin-polarised) on 4 vCPUs, summing to 4.2 min.", "The learned potential PET-OMat, finite-difference Hessian to precondition DFT's relaxation, 4 runs (3 atoms): 8 to 10 s each on 4 vCPUs (Intel Xeon), summing to 34 s.", "VASP, OFR2 relaxation, 2 runs (3 atoms, 3 steps): 58 s (17×17×17 k-mesh) and 6.4 min (10×10×10 k-mesh, spin-polarised) on 4 vCPUs (Intel Xeon).", "VASP, OFR2 relaxation, 2 runs (3 atoms, 17×17×17 k-mesh, spin-polarised, 3 steps): 2.1 to 8.9 min each on 16 vCPUs.", "VASP, OFR2 single point with band energies (3 atoms, 13×13×13 k-mesh, bands at 177 k-points): 37 s on 4 vCPUs (Intel Xeon).", "Together these used 3.8 vCPU-hours."]}}